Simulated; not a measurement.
{"material": "amorphous Zn₄₂Sn₃₁Zr₂₂In₅ oxide", "nominal_atomic_percent": {"In": 1.96, "O": 60.86, "Sn": 12.13, "Zn": 16.44, "Zr": 8.61}, "how_its_cells_were_made": "The learned potential PET-MAD-S 1.6 cooled 6 melts of about 99 atoms (starting temperature 3500 to 4000 K) at 77 to 88 K/ps, with its pressure corrected to DFT's, to 45% of their starting temperature, and then to 300 K in a few ps. VASP, in r²SCAN+rVV10 without spin, then relaxed each glass's atoms and volume at 0 K. Springs kept the hot anions from pairing. So fast a quench leaves more disorder than a real glass has, and the composition may really crystallise or unmix.", "cell": "Number 3 of 6. One cell's values scatter about the glass's.", "atoms_in_the_cell": {"In": 2, "O": 61, "Sn": 12, "Zn": 16, "Zr": 9}, "structure": {"method": "A learned potential's quench, last relaxed in r²SCAN+rVV10 by our DFT code.", "cubic_cell_side_angstrom": 10.646, "positions_angstrom": {"In": [[7.28, 2.59, 9.59], [2.97, 4.27, 4.95]], "O": [[10.63, 6.9, 2.81], [1.21, 0.7, 0.17], [4.9, 10.17, 8.99], [5.42, 2.99, 8.52], [4.0, 3.83, 0.46], [10.31, 5.55, 8.07], [0.03, 10.14, 8.43], [5.81, 1.26, 6.43], [10.64, 2.57, 8.64], [6.65, 4.36, 0.24], [8.2, 8.78, 2.98], [8.1, 2.38, 7.54], [10.13, 5.1, 0.4], [1.23, 3.12, 1.43], [1.68, 7.74, 7.98], [8.19, 6.83, 1.05], [1.02, 4.15, 5.99], [6.47, 3.39, 4.91], [3.49, 4.67, 7.04], [4.58, 6.02, 9.11], [0.87, 1.39, 6.57], [8.74, 9.89, 0.56], [6.31, 5.53, 6.66], [8.16, 6.58, 5.13], [8.96, 4.38, 5.94], [9.06, 7.96, 7.63], [3.59, 0.29, 1.26], [4.4, 2.44, 2.61], [6.93, 0.72, 3.96], [10.34, 7.93, 10.37], [2.78, 8.61, 10.44], [7.74, 10.52, 8.19], [2.84, 0.15, 7.57], [2.88, 6.64, 5.56], [1.93, 5.02, 9.04], [8.94, 2.78, 0.21], [4.61, 8.28, 7.05], [5.28, 6.48, 1.18], [0.23, 6.86, 5.64], [4.18, 10.51, 4.61], [9.27, 1.81, 5.15], [1.84, 5.35, 3.59], [6.48, 1.14, 0.27], [1.43, 1.09, 3.76], [1.42, 9.32, 5.23], [4.62, 4.93, 3.76], [7.05, 5.44, 2.8], [7.06, 8.11, 9.46], [0.33, 9.57, 2.4], [7.84, 5.45, 8.88], [6.07, 9.45, 1.67], [2.9, 2.22, 9.41], [5.8, 7.5, 4.07], [6.81, 9.37, 6.05], [2.0, 6.12, 0.81], [7.16, 2.91, 2.3], [9.31, 1.11, 2.51], [9.68, 4.29, 3.01], [3.52, 2.31, 5.31], [9.36, 9.91, 5.41], [2.76, 8.32, 2.62]], "Sn": [[2.05, 9.7, 1.3], [1.31, 1.04, 8.62], [5.21, 1.67, 4.41], [6.23, 9.07, 7.98], [10.32, 0.27, 3.99], [6.61, 7.59, 2.2], [10.17, 2.94, 6.67], [0.8, 5.07, 1.97], [6.32, 5.57, 4.66], [3.78, 4.19, 9.06], [8.54, 6.02, 7.1], [9.62, 8.23, 1.64]], "Zn": [[9.26, 6.39, 9.8], [0.27, 4.18, 9.55], [5.13, 10.27, 0.22], [6.45, 3.45, 6.88], [9.86, 5.58, 4.5], [6.3, 6.21, 9.91], [8.15, 8.47, 4.91], [0.19, 8.71, 6.79], [1.52, 7.08, 9.86], [8.25, 2.94, 3.93], [3.17, 8.98, 8.39], [5.05, 8.93, 5.12], [4.55, 6.35, 7.16], [3.53, 7.12, 1.21], [10.38, 1.77, 0.98], [4.53, 1.23, 8.03]], "Zr": [[7.44, 0.43, 1.87], [9.05, 9.32, 9.25], [7.75, 0.67, 6.23], [1.69, 7.47, 4.2], [8.37, 4.46, 1.36], [2.4, 0.5, 5.44], [5.41, 4.14, 1.96], [2.94, 2.18, 0.98], [1.54, 5.84, 7.1]]}}, "density": {"method": "The volume that VASP's r²SCAN+rVV10 gave after the learned potential's quench.", "known_error": "It was 4% from the measured density (root mean square) in 45 oxide glasses and dense films.", "g_per_cm3": 6.19}, "thermal_conductivity": {"method": "Calculated by the harmonic theory of Allen and Feldman, in r²SCAN+rVV10 without spin, by our plane-wave PAW DFT code. That relaxed the cell's atoms again at its volume, to 0.003 eV/Å, and found its force constants by perturbation theory, at 500 eV and Γ. They were interpolated to 4×4×4 wavevectors, with the long-ranged forces of the Born charges. A mode's diffusivity sums its couplings to the others by the heat flux, and we gave that sum's delta function a Gaussian's standard deviation of 1.1 meV, which is four spacings of the lower half of the modes. The modes have Bose–Einstein statistics, and the structure is frozen at every temperature. Anharmonicity, the long free paths of sound waves, any electrons' heat and a film's interfaces are left out.", "known_error": "It usually reads low, and it failed its check on films. For about 55 bulk oxide glasses at room temperature, it gave a median 0.8 of the measured value, and 0.65 to 1.1 for eight in ten. About a quarter of those were measured as diffusivities, which we multiplied by our own heat capacities. For 19 oxide and nitride films the median was 0.8 too, but that range was 0.5 to 1.6, and it predicted the changes between one laboratory's films no better than assuming none. In–Zn and In–Ga–Zn oxides read 0.45 to 0.75, and no oxide of Hf or Zr could be checked. Other temperatures are nearly unchecked, and the cold values can be much lower still, as Si₃N₄'s was at 100 K.", "at_300_k_w_per_m_k": 0.893, "along_x_y_and_z_at_300_k_w_per_m_k": [0.896, 0.87, 0.912], "by_temperature_w_per_m_k": {"100 K": 0.463, "150 K": 0.633, "200 K": 0.752, "250 K": 0.835, "300 K": 0.893, "400 K": 0.962, "500 K": 1.0, "600 K": 1.02}}, "dielectric_response": {"method": "Perturbation theory in r²SCAN+rVV10 by our DFT code, on a shifted 2×2×2 mesh, with the ions' part from the harmonic modes at Γ. One soft mode can dominate that part in a cell.", "known_error": "These weren't themselves checked against measurements. In 356 oxide cells both constants were a median 2% above those of a method in VASP, whose static constant erred by about 25% against measured oxides. That one was 1.6 to 1.8 times too high for five of nine films with much La or Zr, and only 0.4 to 0.6 of the four highest measured constants, those of Nb₂O₅, SrTa₂O₆, LaLuO₃ and a bismuth borate.", "electronic_dielectric_constant": 4.4, "static_dielectric_constant": 18.0, "mean_born_charges_e": {"In": 3.49, "O": -2.24, "Sn": 4.09, "Zn": 2.24, "Zr": 4.96}}, "run_times": ["r²SCAN+rVV10 relaxation, perturbation theory with a field and Allen–Feldman sums in our DFT code (100 atoms): 594 s on 16 vCPUs (AMD EPYC)."]}